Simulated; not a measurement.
{"formula": "Hg2Cd3SeS4", "space_group": "I-4m2", "property": "Pockels effect", "method": {"name": "r²SCAN perturbation theory for χ⁽²⁾, the Raman tensors and the Born charges, and r²SCAN+rVV10 finite displacements for the vibrations at Γ, in a clamped cell at 0 K and at low optical frequency", "program": "The DFT code, with our own scripts for combining those by Veithen, Gonze and Ghosez's formula", "known_error": "The error of these figures isn't known, since our tests against measurement counted no such run."}, "notes": ["The values leave out spin–orbit coupling."], "caution": "Some of these results are doubtful; see the notes after them.", "structure": {"cell": {"a": 4.186, "c": 29.56}, "sites": [["Hg", "4e", 0, 0, 0.1953], ["Cd", "2a", 0, 0, 0], ["Cd", "4e", 0, 0, 0.4029], ["Se", "2c", 0, 0.5, 0.25], ["S", "4f", 0, 0.5, 0.0486], ["S", "4f", 0, 0.5, 0.6455]], "relaxed_in": "r²SCAN+rVV10", "starting_structure": "a calculated one, made by putting other elements into a structure from the Materials Project or the Crystallography Open Database and relaxing it with the learned potential PET-OMat"}, "values": {"largest_r_pm_per_V": null, "largest_n3r_pm_per_V": null, "largest_n3r_over_the_permittivity_along_the_field_pm_per_V": null}, "ground_state": {"method": "r²SCAN+rVV10", "program": "dft", "energy_above_hull_meV_per_atom": 20, "magnetic_order": "none"}, "notes_on_the_results": {"notes": ["This run failed a check, so its figures are only in these notes, as calculated, and aren't given as values. In r²SCAN+rVV10 the least direct gap is only 0.49 eV, under our limit of 0.7 eV, below which a response of third order depends strongly on the gap, and may not be converged.", "The electrons' response keeps r²SCAN's own gap, which is about 0.5 eV on its k-mesh, though a mesh can miss the band edges. The cell is clamped, as above its acoustic resonances, so the part that a piezoelectric strain adds is left out.", "r in pm/V, with its electrons' and its ions' parts in brackets, and x, y and z along a, b and c: r₅₁ = +6.57 (+3.88, +2.69), r₁₃ = +6.35 (+3.51, +2.84), and symmetry gives the rest.", "The largest coefficient for any polarisation of the light and direction of the field is 7.51 pm/V, for light polarised at θ = 54° from z and φ = 0° from x, and a field at θ = 57° from z and φ = 0° from x. The clamped permittivity along that field is 13.9.", "Of that coefficient, taken as positive, the electrons give +4.35 pm/V and the ions +3.16. The ions' largest parts come from the vibrations at 143 cm⁻¹ (+0.98 pm/V, with its kinetic energy 75% on Se and 18% on Hg), 30 cm⁻¹ (+0.78 pm/V, with 43% on Hg, 43% on Cd and 12% on S) and 236 cm⁻¹ (+0.60 pm/V, with 73% on S, 16% on Cd and 11% on Se). An error of 0.06 eV/Å² in the force constants could change the largest r by up to about 0.77 pm/V.", "The electrons' refractive index n at low frequency is 2.791 for light polarised across c and 2.654 along it. A field E changes the refractive index n by −n³rE/2.", "The product n³r reaches 155 pm/V, for about the same light and field as r.", "The ratio of n³r to the clamped permittivity along the field reaches 11.8 pm/V, for light polarised at θ = 68° from z and φ = 0° from x, and a field at θ = 30° from z and φ = 0° from x. There n is 2.770, the clamped permittivity is 12.6, and r is 7.01 pm/V, of which the electrons give +3.96 pm/V and the ions +3.05. The ions' largest parts come from the vibrations at 236 cm⁻¹ (+1.24 pm/V, with its kinetic energy 73% on S, 16% on Cd and 11% on Se) and 167 cm⁻¹ (+0.73 pm/V, with 74% on Se and 16% on Hg).", "The remaining notes are on the crystal's structure and ground state.", "In r²SCAN+rVV10, a gap as narrow as this crystal's is often half the real one, or less."]}, "run_times": {"this_property": ["r²SCAN DFPT Raman tensors and χ⁽²⁾ with their ground state (10 atoms, 49 k-points, 968-point k-mesh for the density and further k-points of its own for the field's response): 10 min on 16 vCPUs (AMD EPYC).", "r²SCAN+rVV10 finite-difference Γ-point phonons with their ground state (10 atoms, 243 k-points): 2.7 min on 16 vCPUs (AMD EPYC).", "r²SCAN DFPT permittivity and Born charges with their ground state (10 atoms, 243 k-points, further k-points of its own for the field's response): 78 s on 16 vCPUs (AMD EPYC).", "Together these used 3.9 vCPU-hours."]}}